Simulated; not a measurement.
{"formula": "FeZnGe4", "space_group": "I4/mcm", "property": "magnetic ground state among collinear orders", "method": {"name": "r²SCAN", "program": "dft", "known_error": "On metals of V to Ni other than oxides and halides in our tests, it told rightly whether a magnet has a net moment or is an antiferromagnet in 82 of 96, made strong magnets' net moments 14% too large on average, and gave moments to 13 of 22 that have no magnetic order. Its competing phases and elements may have used any of our builds. Put on one zero, their energies agreed within 0.13 meV per atom in nine of ten, but about one magnetic run in fifty ended in another state."}, "notes": ["The moments are spins alone, and a site's is that within a sphere whose radius is about 0.4 of its atom's shortest bond.", "r²SCAN puts the magnetic metals Cr, Fe and Co too low in energy beside many of their compounds, so one that has been made can seem unstable, most of all where that element is among its competing phases.", "Plain r²SCAN's moments in the antiferromagnetic metals that we tested were about right where the measured ones are large, but 1 to 2 μB too high where those are about 2 μB or less. Plain r²SCAN also gives moments, small or large, to many metals that have no magnetic order."], "caution": "Some of these results are doubtful; see the notes after them.", "values": {"magnetic_order": "antiferromagnetic", "kind_of_order_is_decided_in_this_method": true, "net_moment_μB_per_formula_unit": 0.0, "site_moments_μB": {"Fe": [1.19, -1.19]}, "list_of_orders": [{"order": "parallel spins (0.1 μB on Fe)", "energy_meV_per_magnetic_atom": 0}, {"order": "no moments", "energy_meV_per_magnetic_atom": 0.1}]}, "structure": {"cell": {"a": 6.084, "c": 10.035}, "sites": [["Fe", "4a", 0, 0, 0.25], ["Zn", "4c", 0, 0, 0], ["Ge", "16l", 0.1509, 0.6509, 0.1404]], "relaxed_in": "r²SCAN", "starting_structure": "a calculated one from the Alexandria database"}, "ground_state": {"method": "r²SCAN", "program": "dft", "energy_above_hull_meV_per_atom": 191}, "notes_on_the_results": {"notes": ["By their coarse meshes of k-points, the list's energies can be several meV off.", "Spins are opposed in all of the Fe–Fe pairs at 4.30 Å and in none at 5.02 Å. The spins form alternating (100) layers, 3.0 Å apart.", "This is the lowest state found from eight collinear starts. The list's distances and energies, per Fe, are from rougher runs with fewer k-points, on the structure relaxed from parallel spins. With the two compared states relaxed and with the full k-points, this state lies 14.4 meV per Fe below parallel spins."]}}